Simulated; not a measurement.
{"formula": "Na3PS4", "space_group": "P-42_1c", "property": "the optical frequencies, with the atoms that move in each", "method": {"name": "lattice dynamics at Γ, starting from the crystal as relaxed in r²SCAN+D3", "program": "our DFT code", "run_in": "r²SCAN+D3", "as_run": ["Our DFT code calculated the vibrations at Γ by perturbation theory in r²SCAN+D3, for the relaxed crystal."], "in_general": "The harmonic frequencies at the zone centre of the primitive cell are calculated in the ground state's own method and magnetic order, for a metal or an insulator. They leave out the longitudinal shift, anharmonicity and the rest of the zone, so they can't show that a crystal is stable. Against 15 or more crystals' measurements, r²SCAN's and HSE06's highest frequency was typically 2 or 3% off, more if soft. Our DFT code gives the force constants, or VASP the forces on displaced atoms, from which our own scripts take them. The scripts impose the crystal's symmetry and the acoustic sum rule, and find the modes."}, "notes": ["Our DFT code calculated the vibrations at Γ by perturbation theory in r²SCAN+D3, for the relaxed crystal."], "structure": {"cell": {"a": 6.843, "c": 7.02}, "sites": [["Na", "2a", 0, 0, 0], ["Na", "4d", 0, 0.5, 0.0781], ["P", "2b", 0, 0, 0.5], ["S", "8e", 0.1532, 0.193, 0.3329]], "relaxed_in": "r²SCAN+D3", "starting_structure": "a measured one from the Crystallography Open Database"}, "values": {"lowest_optical_vibration_at_Γ_in_cm⁻¹": 32, "highest_vibration_at_Γ_without_the_longitudinal_shift_in_cm⁻¹": 565}, "notes_on_the_results": {"notes": ["Optical vibrations at Γ in cm⁻¹, each with the element that has the largest share of its kinetic energy: 32 (×2, 66% Na), 80 (84% Na), 86 (×2, 70% Na), 105 (×2, 53% S), 106 (56% S), 106 (84% Na), 122 (×2, 58% S), 127 (54% S), 141 (×2, 64% S), 155 (86% S), 163 (89% Na), 163 (×2, 88% Na), 172 (×2, 72% Na), 183 (81% Na), 188 (53% Na), 190 (79% Na), 209 (×2, 72% Na), 215 (×2, 75% Na), 216 (98% S), 218 (99% S), 233 (99% S), 233 (98% S), 274 (88% S), 276 (82% S), 288 (×2, 86% S), 289 (×2, 79% S), 414 (100% S), 415 (100% S), 530 (62% P), 531 (×2, 62% P), 563 (65% P), 565 (×2, 65% P). In a polar crystal these are the transverse frequencies.", "Each element's frequency in cm⁻¹, if one of its atoms moved in every primitive cell, all in step, with the other atoms held, as a root mean square over sites and directions: Na 156, P 452 and S 272. The root mean square of all the frequencies at Γ, with the three acoustic ones as zero, is 267 cm⁻¹."]}, "run_times": {"this_calculation": ["Our DFT code, r²SCAN+D3 DFPT Γ-point phonons with their ground state (16 atoms, 48 k-points): 39 s on 16 vCPUs (Intel Xeon)."]}}